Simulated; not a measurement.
{"material": "Ge/Si₀.₄₃₇₅Ge₀.₅₃₁₂₅Sn₀.₀₃₁₂₅ on Ge(110)", "family": "junctions of silicon, germanium and tin", "design": {"substrate": "Ge", "face": "110", "first": "Ge", "second": "Si0.4375Ge0.53125Sn0.03125"}, "junction": "Ge/Si₀.₄₃₇₅Ge₀.₅₃₁₂₅Sn₀.₀₃₁₂₅ on Ge(110)", "substrate": "Ge", "face": "110", "method": "VASP. Each layer is strained to the substrate's lattice and relaxed in r²SCAN+rVV10. Its band edges are HSE06's, plus the shift that spin–orbit coupling gives the valence edge in r²SCAN. A superlattice of the two, relaxed in r²SCAN, lines them up. An alloy's conduction edge is the centre of its lowest unfolded valley. Its valence edge comes from the centre of its cell's three top levels, split again by the standard three-band formula, with its parents' calculated splitting under this strain and the cell's own strength of spin–orbit coupling.", "check_against_measurements": {"summary": "Against 19 measured junctions on (001), the barrier for holes missed by 0.10 eV on average, which passed narrowly. Most were measured by only one laboratory each, 17 have pure silicon as one side, and only three differ in tin, by up to 10%. The four barriers for electrons all join silicon to alloys with at most 35% germanium, so those in germanium-rich or tin alloys are unchecked, as are junctions of germanium with its tin alloys, the (110) face and the gaps.", "properties": {"barrier for holes": {"bar": "met", "least_change_taken_as_resolved": "0.2 eV"}, "barrier for electrons": {"bar": "missed, with only four measured junctions against the six needed, though those were 0.05 eV off on average", "least_change_taken_as_resolved": "0.2 eV"}}}, "limits": "The atoms are at rest and the interfaces abrupt. Each layer is taken as coherent and uniform, whether or not it could be grown so. This method's gaps are mostly too small, by up to about 0.3 eV in cubic III–V compounds, 0.5 in cubic II–VI ones and 0.9 in ZnO, so it can close a narrow gap that is really open. Against the centre of the top levels in cells of 256 atoms, in r²SCAN without spin–orbit coupling, an alloy's valence edge was mostly within 0.04 eV, but up to 0.12 too low in alloys of very unlike anions, whose highest, partly localised level lay up to 0.18 above it. The small cell also mixes the valleys, so the conduction edge can lie 0.3 eV above the cell's lowest level, and is then uncertain by about 0.1.", "definition": "A barrier is the step in energy that a carrier meets in passing from the first layer into the second, as the mean of the superlattice's two interfaces. For electrons it is the second layer's conduction edge less the first's, and for holes the first layer's valence edge less the second's.", "barriers_eV": {"HSE06": {"electrons": -0.079, "holes": 0.208}, "HSE06 with spin–orbit coupling": {"electrons": -0.079, "holes": 0.266}}, "alignment_as_calculated": "of type II, with electrons in the second layer and holes in the first, whose edges lie 0.64 eV apart, though its smaller barrier is near enough to zero for the method's error to change the type", "first_layer": {"material": "Ge", "cell": "four atoms", "unstrained_a_by_Vegards_law_A": 5.65, "mean_strain_in_plane_percent": 0.0, "strain_along_growth_axis_percent": -0.0, "mean_tensile_stress_in_plane_GPa": -0.1, "mean_bond_lengths_A": {"Ge–Ge": 2.447}, "band_gap_eV": {"HSE06": 0.812, "HSE06 with spin–orbit coupling": 0.716}, "HSE06_valleys_above_conduction_edge_eV": {"L": [-0.0, -0.0, 0.0, 0.0], "Γ": [0.09], "Δ": [0.24, 0.24, 0.24], "X": [0.44, 0.44, 0.44]}, "r2SCAN_splitting_of_top_two_valence_bands_eV": 0.0, "structure_before_relaxing": {"cell_A": [[3.995, 0.0, 0.0], [0.0, 5.65, 0.0], [0.0, 0.0, 3.995]], "symbols": ["Ge", "Ge", "Ge", "Ge"], "positions_A": [[0.0, 0.0, 0.999], [0.0, 1.412, 2.996], [1.998, 2.825, 2.996], [1.998, 4.238, 0.999]]}, "structure_after_relaxing": {"cell_A": [[3.995, 0.0, 0.0], [0.0, 5.65, 0.0], [0.0, 0.0, 3.995]], "symbols": ["Ge", "Ge", "Ge", "Ge"], "positions_A": [[0.0, 0.0, 0.999], [0.0, 1.412, 2.996], [1.998, 2.825, 2.996], [1.998, 4.238, 0.999]]}}, "second_layer": {"material": "Si0.4375Ge0.53125Sn0.03125", "cell": "one special quasirandom structure of 32 atoms", "unstrained_a_by_Vegards_law_A": 5.582, "mean_strain_in_plane_percent": 1.22, "strain_along_growth_axis_percent": -0.68, "mean_tensile_stress_in_plane_GPa": 2.5, "mean_bond_lengths_A": {"Ge–Ge": 2.461, "Ge–Sn": 2.584, "Si–Ge": 2.418, "Si–Si": 2.381, "Si–Sn": 2.541}, "band_gap_eV": {"HSE06": 0.941, "HSE06 with spin–orbit coupling": 0.904}, "HSE06_valleys_above_conduction_edge_eV": {"Δ": [0.0, 0.0, 0.01], "X": [0.1, 0.14, 0.04], "L": [0.11, 0.11, 0.29, 0.31], "Γ": [0.87]}, "splitting_of_top_two_valence_bands_from_its_parents_under_this_strain_eV": 0.115, "small_cells_own_highest_level_above_the_valence_edge_eV": 0.021, "structure_before_relaxing": {"cell_A": [[7.99, 0.0, 0.0], [0.0, 11.3, 0.0], [0.0, 0.0, 7.837]], "symbols": ["Ge", "Ge", "Ge", "Ge", "Ge", "Ge", "Ge", "Si", "Ge", "Si", "Ge", "Ge", "Ge", "Si", "Si", "Ge", "Si", "Ge", "Ge", "Si", "Si", "Ge", "Si", "Sn", "Si", "Si", "Si", "Ge", "Si", "Ge", "Si", "Si"], "positions_A": [[0.0, 0.0, 0.98], [0.0, 1.412, 2.939], [1.998, 2.825, 2.939], [1.998, 4.238, 0.98], [0.0, 0.0, 4.898], [0.0, 1.412, 6.857], [1.998, 2.825, 6.857], [1.998, 4.238, 4.898], [0.0, 5.65, 0.98], [0.0, 7.062, 2.939], [1.998, 8.475, 2.939], [1.998, 9.888, 0.98], [0.0, 5.65, 4.898], [0.0, 7.062, 6.857], [1.998, 8.475, 6.857], [1.998, 9.888, 4.898], [3.995, 0.0, 0.98], [3.995, 1.412, 2.939], [5.993, 2.825, 2.939], [5.993, 4.238, 0.98], [3.995, 0.0, 4.898], [3.995, 1.412, 6.857], [5.993, 2.825, 6.857], [5.993, 4.238, 4.898], [3.995, 5.65, 0.98], [3.995, 7.062, 2.939], [5.993, 8.475, 2.939], [5.993, 9.888, 0.98], [3.995, 5.65, 4.898], [3.995, 7.062, 6.857], [5.993, 8.475, 6.857], [5.993, 9.888, 4.898]]}, "structure_after_relaxing": {"cell_A": [[7.99, 0.0, 0.0], [0.0, 11.3, 0.0], [0.0, 0.0, 7.841]], "symbols": ["Ge", "Ge", "Ge", "Ge", "Ge", "Ge", "Ge", "Si", "Ge", "Si", "Ge", "Ge", "Ge", "Si", "Si", "Ge", "Si", "Ge", "Ge", "Si", "Si", "Ge", "Si", "Sn", "Si", "Si", "Si", "Ge", "Si", "Ge", "Si", "Si"], "positions_A": [[0.015, -0.04, 0.977], [0.013, 1.403, 2.931], [2.012, 2.845, 2.971], [2.024, 4.291, 0.984], [-0.039, -0.04, 4.907], [-0.018, 1.432, 6.875], [2.016, 2.853, 6.832], [2.025, 4.3, 4.897], [-0.041, 5.681, 0.973], [-0.018, 7.111, 2.929], [2.01, 8.441, 2.916], [2.027, 9.878, 0.95], [0.106, 5.755, 4.905], [0.008, 7.138, 6.87], [1.984, 8.464, 6.879], [2.023, 9.873, 4.926], [3.986, -0.046, 0.973], [3.984, 1.342, 2.933], [5.98, 2.767, 2.83], [5.963, 4.249, 0.956], [4.031, -0.051, 4.911], [4.016, 1.372, 6.874], [5.977, 2.774, 6.972], [5.972, 4.266, 4.922], [4.03, 5.658, 0.996], [4.011, 7.058, 2.927], [5.978, 8.441, 2.97], [5.967, 9.848, 0.984], [3.891, 5.734, 4.88], [3.982, 7.087, 6.872], [6.002, 8.465, 6.832], [5.965, 9.847, 4.898]]}}, "superlattice_before_relaxing": {"cell_A": [[7.99, 0.0, 0.0], [0.0, 11.3, 0.0], [0.0, 0.0, 31.662]], "symbols": ["Ge", "Ge", "Ge", "Ge", "Ge", "Ge", "Ge", "Ge", "Ge", "Ge", "Ge", "Ge", "Ge", "Ge", "Ge", "Ge", "Ge", "Ge", "Ge", "Ge", "Ge", "Ge", "Ge", "Ge", "Ge", "Ge", "Ge", "Ge", "Ge", "Ge", "Ge", "Ge", "Ge", "Ge", "Ge", "Ge", "Ge", "Ge", "Ge", "Ge", "Ge", "Ge", "Ge", "Ge", "Ge", "Ge", "Ge", "Ge", "Ge", "Ge", "Ge", "Ge", "Ge", "Ge", "Ge", "Ge", "Ge", "Ge", "Ge", "Ge", "Ge", "Ge", "Ge", "Ge", "Ge", "Ge", "Ge", "Ge", "Ge", "Ge", "Ge", "Si", "Ge", "Si", "Ge", "Ge", "Ge", "Si", "Si", "Ge", "Si", "Ge", "Ge", "Si", "Si", "Ge", "Si", "Sn", "Si", "Si", "Si", "Ge", "Si", "Ge", "Si", "Si", "Ge", "Ge", "Ge", "Ge", "Ge", "Ge", "Ge", "Si", "Ge", "Si", "Ge", "Ge", "Ge", "Si", "Si", "Ge", "Si", "Ge", "Ge", "Si", "Si", "Ge", "Si", "Sn", "Si", "Si", "Si", "Ge", "Si", "Ge", "Si", "Si"], "positions_A": [[7.99, 0.0, 0.999], [7.99, 1.412, 2.996], [1.998, 2.825, 2.996], [1.998, 4.238, 0.999], [7.99, 0.0, 4.994], [7.99, 1.412, 6.992], [1.998, 2.825, 6.992], [1.998, 4.238, 4.994], [7.99, 0.0, 8.989], [7.99, 1.412, 10.987], [1.998, 2.825, 10.987], [1.998, 4.238, 8.989], [7.99, 0.0, 12.984], [7.99, 1.412, 14.982], [1.998, 2.825, 14.982], [1.998, 4.238, 12.984], [7.99, 5.65, 0.999], [7.99, 7.062, 2.996], [1.998, 8.475, 2.996], [1.998, 9.888, 0.999], [7.99, 5.65, 4.994], [7.99, 7.062, 6.992], [1.998, 8.475, 6.992], [1.998, 9.888, 4.994], [7.99, 5.65, 8.989], [7.99, 7.062, 10.987], [1.998, 8.475, 10.987], [1.998, 9.888, 8.989], [7.99, 5.65, 12.984], [7.99, 7.062, 14.982], [1.998, 8.475, 14.982], [1.998, 9.888, 12.984], [3.995, 0.0, 0.999], [3.995, 1.412, 2.996], [5.993, 2.825, 2.996], [5.993, 4.238, 0.999], [3.995, 0.0, 4.994], [3.995, 1.412, 6.992], [5.993, 2.825, 6.992], [5.993, 4.238, 4.994], [3.995, 0.0, 8.989], [3.995, 1.412, 10.987], [5.993, 2.825, 10.987], [5.993, 4.238, 8.989], [3.995, 0.0, 12.984], [3.995, 1.412, 14.982], [5.993, 2.825, 14.982], [5.993, 4.238, 12.984], [3.995, 5.65, 0.999], [3.995, 7.062, 2.996], [5.993, 8.475, 2.996], [5.993, 9.888, 0.999], [3.995, 5.65, 4.994], [3.995, 7.062, 6.992], [5.993, 8.475, 6.992], [5.993, 9.888, 4.994], [3.995, 5.65, 8.989], [3.995, 7.062, 10.987], [5.993, 8.475, 10.987], [5.993, 9.888, 8.989], [3.995, 5.65, 12.984], [3.995, 7.062, 14.982], [5.993, 8.475, 14.982], [5.993, 9.888, 12.984], [0.015, 11.26, 16.958], [0.013, 1.403, 18.912], [2.012, 2.845, 18.951], [2.024, 4.291, 16.965], [7.951, 11.26, 20.887], [7.973, 1.432, 22.856], [2.016, 2.853, 22.812], [2.025, 4.3, 20.877], [7.95, 5.681, 16.953], [7.972, 7.111, 18.91], [2.01, 8.441, 18.896], [2.027, 9.878, 16.931], [0.106, 5.755, 20.886], [0.008, 7.138, 22.851], [1.984, 8.464, 22.86], [2.023, 9.873, 20.906], [3.986, 11.254, 16.954], [3.984, 1.342, 18.914], [5.98, 2.767, 18.811], [5.963, 4.249, 16.936], [4.031, 11.249, 20.892], [4.016, 1.372, 22.854], [5.977, 2.774, 22.953], [5.972, 4.266, 20.903], [4.03, 5.658, 16.977], [4.011, 7.058, 18.908], [5.978, 8.441, 18.95], [5.967, 9.848, 16.965], [3.891, 5.734, 20.86], [3.982, 7.087, 22.852], [6.002, 8.465, 22.813], [5.965, 9.847, 20.879], [0.015, 11.26, 24.799], [0.013, 1.403, 26.753], [2.012, 2.845, 26.792], [2.024, 4.291, 24.806], [7.951, 11.26, 28.728], [7.973, 1.432, 30.697], [2.016, 2.853, 30.653], [2.025, 4.3, 28.718], [7.95, 5.681, 24.794], [7.972, 7.111, 26.751], [2.01, 8.441, 26.737], [2.027, 9.878, 24.772], [0.106, 5.755, 28.727], [0.008, 7.138, 30.692], [1.984, 8.464, 30.7], [2.023, 9.873, 28.747], [3.986, 11.254, 24.795], [3.984, 1.342, 26.754], [5.98, 2.767, 26.651], [5.963, 4.249, 24.777], [4.031, 11.249, 28.732], [4.016, 1.372, 30.695], [5.977, 2.774, 30.793], [5.972, 4.266, 28.744], [4.03, 5.658, 24.817], [4.011, 7.058, 26.749], [5.978, 8.441, 26.791], [5.967, 9.848, 24.805], [3.891, 5.734, 28.701], [3.982, 7.087, 30.693], [6.002, 8.465, 30.654], [5.965, 9.847, 28.719]]}, "superlattice_after_relaxing": {"cell_A": [[7.99, 0.0, 0.0], [0.0, 11.3, 0.0], [0.0, 0.0, 31.662]], "symbols": ["Ge", "Ge", "Ge", "Ge", "Ge", "Ge", "Ge", "Ge", "Ge", "Ge", "Ge", "Ge", "Ge", "Ge", "Ge", "Ge", "Ge", "Ge", "Ge", "Ge", "Ge", "Ge", "Ge", "Ge", "Ge", "Ge", "Ge", "Ge", "Ge", "Ge", "Ge", "Ge", "Ge", "Ge", "Ge", "Ge", "Ge", "Ge", "Ge", "Ge", "Ge", "Ge", "Ge", "Ge", "Ge", "Ge", "Ge", "Ge", "Ge", "Ge", "Ge", "Ge", "Ge", "Ge", "Ge", "Ge", "Ge", "Ge", "Ge", "Ge", "Ge", "Ge", "Ge", "Ge", "Ge", "Ge", "Ge", "Ge", "Ge", "Ge", "Ge", "Si", "Ge", "Si", "Ge", "Ge", "Ge", "Si", "Si", "Ge", "Si", "Ge", "Ge", "Si", "Si", "Ge", "Si", "Sn", "Si", "Si", "Si", "Ge", "Si", "Ge", "Si", "Si", "Ge", "Ge", "Ge", "Ge", "Ge", "Ge", "Ge", "Si", "Ge", "Si", "Ge", "Ge", "Ge", "Si", "Si", "Ge", "Si", "Ge", "Ge", "Si", "Si", "Ge", "Si", "Sn", "Si", "Si", "Si", "Ge", "Si", "Ge", "Si", "Si"], "positions_A": [[7.999, -0.015, 1.009], [7.987, 1.406, 2.999], [1.994, 2.827, 2.977], [1.994, 4.249, 0.976], [7.992, -0.005, 4.995], [7.99, 1.405, 6.993], [1.997, 2.82, 6.989], [1.998, 4.228, 4.987], [7.99, -0.008, 8.989], [7.991, 1.402, 10.985], [1.996, 2.819, 10.988], [1.997, 4.233, 8.989], [7.99, 0.006, 12.994], [7.98, 1.433, 14.988], [2.006, 2.832, 15.006], [2.0, 4.226, 12.991], [7.984, 5.679, 0.94], [7.985, 7.043, 2.98], [1.995, 8.453, 2.997], [1.994, 9.864, 1.003], [7.988, 5.64, 4.987], [7.99, 7.057, 6.985], [1.998, 8.469, 6.988], [1.997, 9.877, 4.988], [7.989, 5.648, 8.989], [7.991, 7.058, 10.993], [1.996, 8.476, 10.987], [1.997, 9.88, 8.985], [7.988, 5.641, 12.991], [7.981, 7.053, 14.993], [2.007, 8.444, 14.969], [1.999, 9.882, 12.988], [3.989, -0.026, 0.994], [3.997, 1.409, 2.982], [5.996, 2.83, 3.012], [5.996, 4.221, 1.002], [3.992, -0.002, 4.985], [3.994, 1.404, 6.991], [5.991, 2.817, 6.999], [5.991, 4.229, 5.009], [3.994, -0.007, 8.992], [3.993, 1.405, 10.993], [5.993, 2.814, 10.982], [5.991, 4.232, 8.992], [3.994, 0.005, 13.002], [4.005, 1.401, 15.022], [5.982, 2.863, 14.991], [5.99, 4.228, 12.97], [4.001, 5.653, 0.972], [4.001, 7.049, 2.986], [5.995, 8.469, 2.972], [5.997, 9.859, 0.948], [3.996, 5.642, 4.992], [3.994, 7.056, 6.99], [5.991, 8.471, 6.982], [5.992, 9.883, 4.977], [3.995, 5.648, 8.996], [3.993, 7.061, 10.999], [5.993, 8.474, 10.996], [5.992, 9.879, 8.988], [3.997, 5.641, 12.994], [4.005, 7.024, 15.017], [5.983, 8.47, 14.998], [5.99, 9.888, 12.999], [0.007, 11.272, 16.945], [0.016, 1.409, 18.907], [2.016, 2.845, 18.969], [2.028, 4.284, 16.987], [7.949, 11.264, 20.886], [7.971, 1.44, 22.853], [2.017, 2.858, 22.814], [2.026, 4.309, 20.884], [7.954, 5.655, 17.011], [7.975, 7.127, 18.925], [2.012, 8.458, 18.895], [2.03, 9.896, 16.925], [0.108, 5.764, 20.894], [0.009, 7.144, 22.857], [1.984, 8.469, 22.863], [2.024, 9.882, 20.911], [3.99, 11.275, 16.958], [3.981, 1.344, 18.925], [5.976, 2.761, 18.791], [5.961, 4.268, 16.936], [4.034, 11.251, 20.899], [4.018, 1.38, 22.853], [5.978, 2.784, 22.944], [5.972, 4.273, 20.885], [4.028, 5.656, 17.004], [4.007, 7.071, 18.918], [5.976, 8.447, 18.972], [5.962, 9.875, 17.013], [3.89, 5.743, 20.864], [3.983, 7.094, 22.854], [6.004, 8.47, 22.821], [5.966, 9.85, 20.894], [0.015, 11.269, 24.799], [0.012, 1.415, 26.755], [2.015, 2.853, 26.79], [2.026, 4.297, 24.804], [7.952, 11.255, 28.719], [7.983, 1.415, 30.691], [2.011, 2.847, 30.63], [2.024, 4.312, 28.712], [7.95, 5.686, 24.794], [7.971, 7.116, 26.746], [2.012, 8.441, 26.739], [2.029, 9.885, 24.776], [0.107, 5.763, 28.72], [0.016, 7.148, 30.679], [1.975, 8.491, 30.711], [2.023, 9.881, 28.745], [3.987, 11.261, 24.792], [3.986, 1.349, 26.749], [5.979, 2.781, 26.659], [5.963, 4.256, 24.774], [4.033, 11.247, 28.716], [4.01, 1.383, 30.657], [5.988, 2.739, 30.79], [5.972, 4.275, 28.765], [4.032, 5.662, 24.812], [4.014, 7.059, 26.739], [5.978, 8.443, 26.783], [5.967, 9.855, 24.806], [3.89, 5.745, 28.692], [3.973, 7.125, 30.659], [6.01, 8.471, 30.635], [5.968, 9.848, 28.704]]}, "run_times": ["r²SCAN+rVV10 relaxation of a strained layer in VASP, 2 runs (4 to 32 atoms): 65 to 2,145 s each on 16 vCPUs (AMD EPYC, Intel Xeon).", "r²SCAN and HSE06 levels of a strained layer in VASP, 2 runs (4 to 32 atoms): 246 to 1,648 s each on 16 vCPUs (AMD EPYC, Intel Xeon).", "r²SCAN levels of a strained layer, without and with spin–orbit coupling, in VASP, 2 runs (4 to 32 atoms): 62 to 705 s each on 16 vCPUs (Intel Xeon).", "r²SCAN relaxation of the superlattice in VASP (128 atoms): 2,625 s on 60 vCPUs (AMD EPYC)."]}